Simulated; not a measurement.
{"formula": "NaZnInCl6", "space_group": "P-31c", "property": "Bader charges", "method": {"name": "r²SCAN+rVV10, with Bader's analysis of the density", "program": "our DFT code", "known_error": "In our tests on over 100 crystals, our DFT code's and VASP's mean charges of an element differed by 0.01 e in the median, and by about 0.3 e at most, in perchlorates, where our DFT code's match a calculation with all the electrons."}, "notes": ["A Bader charge is not an oxidation state: in a salt it's usually smaller, and in an alloy it also counts how the atoms share the space.", "Our own script averages the atoms' charges, and gives any maximum of the density on a bond between two like atoms of a non-metal or metalloid to those atoms.", "The remaining notes are on the crystal's structure and ground state.", "The gap of a halide in r²SCAN+rVV10 is typically 25 to 35% too narrow, by our tests."], "structure": {"cell": {"a": 6.366, "c": 12.09}, "sites": [["Na", "2b", 0, 0, 0], ["Zn", "2c", "1/3", "2/3", 0.25], ["In", "2d", "2/3", "1/3", 0.25], ["Cl", "12i", 0.0081, 0.3616, 0.1331]], "relaxed_in": "r²SCAN+rVV10", "starting_structure": "a calculated one from the Alexandria database"}, "values": {"mean_charges_e": {"Na": 0.89, "Zn": 1.24, "In": 1.76, "Cl": -0.65}, "mean_basin_volumes_Å3": {"Na": 9.3, "Zn": 10.2, "In": 13.5, "Cl": 29.8}}, "ground_state": {"method": "r²SCAN+rVV10", "program": "our DFT code", "energy_above_hull_meV_per_atom": 4, "magnetic_order": "none"}, "run_times": {"this_property": ["Our DFT code, r²SCAN+rVV10 single point with Bader charges (18 atoms, 108 k-points): 14 s on 16 vCPUs (Intel Xeon)."]}}